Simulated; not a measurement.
{"formula": "LaAg2CuF8", "space_group": "P-1", "property": "magnetic moments under pressure", "method": {"name": "r²SCAN, from cells of slightly less and more volume with the shape and atoms relaxed, at 0 K", "program": "dft", "known_error": "In our tests of r²SCAN on three strongly magnetic metals, the net moment's fall with pressure was within 12% of the measured one in two of them, but three times too small in YFe₂, and in 29 crystals whose d ln m/d ln V was 1 or more, another meta-GGA found no magnetic order in half, and typically differed by a factor of two in the rest."}, "notes": ["The remaining notes are on the crystal's structure and ground state.", "Without a U, r²SCAN can turn an insulating oxide or halide with moments into a metal.", "r²SCAN can give a metal moments that are too large, or that the real one lacks, and can choose the wrong order."], "structure": {"cell": {"a": 4.09, "b": 5.287, "c": 8.056, "alpha": 88.76, "beta": 89.77, "gamma": 87.23}, "sites": [["Ag", "2i", 0.4669, 0.4899, 0.2727], ["La", "1a", 0, 0, 0], ["Cu", "1b", 0, 0, 0.5], ["F", "2i", 0.0407, 0.3531, 0.8143], ["F", "2i", 0.0481, 0.1367, 0.288], ["F", "2i", 0.3591, 0.7601, 0.4723], ["F", "2i", 0.4995, 0.7683, 0.9421]], "relaxed_in": "r²SCAN", "starting_structure": "a calculated one from the Alexandria database"}, "values": {"log_moment_slope_with_log_volume": -0.1, "hydrostatic_bulk_modulus_GPa": 68.1}, "ground_state": {"method": "r²SCAN", "program": "dft", "energy_above_hull_meV_per_atom": 82, "magnetic_order": "ferrimagnetic", "kind_of_order_is_decided_in_this_method": false}, "notes_on_the_results": {"notes": ["With 2% less and more volume (steps of 0.02 in ln V), and the shape and atoms relaxed, in the same magnetic order, the pressure changes by +1.44 and −1.29 GPa, which is a bulk modulus of 68.1 GPa. Each 1% of volume changes a by 0.28%, b by 0.38% and c by 0.35%, and the angles too.", "The integral of the spin density's size, which is 0.16 μB per atom, changes by +0.17% when squeezed and by −0.23% when stretched, so d ln m/d ln V is −0.10.", "The remaining notes are on the crystal's structure and ground state.", "The ground state's Fermi level lies about 0.2 eV below a gap of about 1.2 eV, with 1 hole between them for every 12 atoms."]}, "run_times": {"this_property": ["r²SCAN relaxation in a fixed cell, 11 runs (12 atoms, 504 k-points, spin-polarised): from 64 s (3 steps) to 2.2 min (6 steps) on 16 vCPUs (AMD EPYC), summing to 16 min."]}}